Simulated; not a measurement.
{"property": "how strain changes a hop's barrier", "host": "quartz-type GeO2", "formula": "GeO2", "defect": "an interstitial Pd", "symbol": "Pd_i", "method": "Plane-wave PAW DFT, in a supercell of 126 sites with one k-point away from Γ, Gaussian smearing of 0.01 eV and no symmetry, at 0 K and without vibrations, dispersion or spin–orbit coupling. The starts are the lowest form and the highest saddle of the lowest path for long-range travel that a search with elastic bands had found in r²SCAN, without strain and with an older build. r²SCAN relaxed the atoms to 0.005 eV/Å without strain, and to 0.01 at each strain of the series. The saddle, to twice those forces, came from a minimum-mode search that tested its curvature and order once but not its ends, and was mostly followed by relaxations across that mode and our own Newton steps along it. HSE06 and PBEsol each moved the atoms again, without strain. Each method has its own lattice and elastic constants, and its cutoff's middle is 570 eV in r²SCAN, 510 eV in HSE06 and 510 eV in PBEsol. Each relaxed cell was searched for lower electronic states. A strained one starts from the unstrained structure and magnetic order, so another form may come lower under strain. Dipoles come from the stress less the perfect supercell's, averaged over the defect's own symmetry.", "known_error": "This kind missed its check against measurements. The main methods missed five measured migration volumes, all small, by 93% of their mean size on average. Only one was in a host with a gap, germanium, where r²SCAN has the right sign but over twice the size. No saddle's anisotropy was checked. A migration volume can depend on the supercell's size, mostly in oxides and Ge. In r²SCAN a larger supercell changed 13 of 77 migration volumes by over 10% and 0.5 Å³, with a median of 19% among those. Ten of them were among the 32 in oxides, and two among the five in Ge.", "definitions": "Strain and stress are positive in tension. The conventional cell's a lies along x and its b in the plane of x and y, and tensors are listed as xx, yy, zz, yz, xz and xy. The elastic dipole is minus the formation energy's slope in the strain, with the atoms' chemical potentials fixed. The relaxation volume is that energy's slope in the pressure, where 1 Å³ is 6.24 meV/GPa. It's the crystal's change of volume at a fixed number of sites. An atom's listed neighbours are only its nearest, and may leave out bonds that are over about a tenth longer. The barrier is the saddle's energy over the lowest form's, which needn't lie beside it, and leaves out the defect's formation. The migration dipole is the saddle's less the mean over the lowest form's orientations, and a positive migration volume means that pressure raises the barrier. Under biaxial strain the crystal is a film on the named plane with a free face, and under uniaxial stress a bar along the named direction with free sides, both by linear elasticity. Slopes are for the printed orientation under each equivalent plane or direction. The series takes at each sign the one that lowers the energy most, as if the defect could turn, and does so for the form and the saddle separately, so it gives the easiest copy of this hop, which needn't be enough for long-range travel. The barrier's slopes hold only while a strain splits the lowest form's orientations by less than kT.", "notes": ["Another form lay within 0.15 eV of the lowest, and could fall below it under strain.", "This charge needn't be the stable one at a given Fermi level.", "Without strain, one such path runs only along one line, or any equivalent one, and the search found none as low that spreads further."], "host_crystal": {"space_group": "P3_121", "a_b_c_Å": {"r²SCAN": [4.987, 4.987, 5.675], "HSE06": [5.066, 5.066, 5.698], "PBEsol": [4.989, 4.989, 5.691]}, "volume_per_atom_Å3": {"r²SCAN": 13.58, "HSE06": 14.07, "PBEsol": 13.63}, "bulk_modulus_GPa": {"r²SCAN": 40, "HSE06": 37, "PBEsol": 36}, "elastic_constants_in_r²SCAN_GPa": {"C11": 62, "C12": 24, "C13": 25, "C33": 111, "C44": 34, "C66": 19}, "band_gap_eV": {"r²SCAN": 4.22, "HSE06": 5.51, "PBEsol": 3.38}, "gap_under_pressure_meV_per_GPa": {"r²SCAN": 41.7, "HSE06": 56.0, "PBEsol": 31.1}}, "lowest_form": {"charge": 0, "net_spin_μB": 0, "structure_in_r²SCAN": {"point_group_within_0.1_Å": "1", "in_words": "One Pd lies between the sites, with 2 O at 2.04 to 2.16 Å, 1 Ge at 2.36 Å and 1 Ge at 2.72 Å. One O has 1 Ge at 1.77 Å, 1 Ge at 1.94 Å and 1 Pd at 2.04 Å, and lies 0.63 Å from a site of O, which in the perfect crystal has 2 neighbours at a mean 1.75 Å. The host's other largest moves are O by 0.38 Å.", "nearest_atoms_Å": ["O 0.86 0.45 0.32", "Pd -0.86 -0.45 -0.32", "Ge 1.60 -1.14 0.59", "Ge 0.43 1.19 -1.42", "O -2.61 -1.60 -0.86", "O -0.25 0.82 -3.05"]}, "Bader_charges_and_volumes_in_r²SCAN": "Pd +0.16 e and 19.9 Å³; O -1.15 e and 12.5 Å³; the perfect host's Ge +2.56 e and 7.6 Å³; the perfect host's O -1.28 e and 16.6 Å³", "elastic_dipole_eV": {"r²SCAN": [5.0, 4.6, 6.6, -0.9, 2.6, 0.6], "HSE06": [4.4, 3.8, 6.0, -0.8, 2.8, -0.1], "PBEsol": [3.6, 3.9, 5.6, -1.1, 2.0, 0.4]}, "relaxation_volume_Å3": {"r²SCAN": 20.4, "HSE06": 19.3, "PBEsol": 17.9}}, "saddle": {"charge": 0, "net_spin_μB": 0, "structure_in_r²SCAN": {"point_group_within_0.1_Å": "2", "in_words": "One Pd lies between the sites, with 1 Ge at 2.26 Å and 4 O at 2.39 to 2.41 Å. One O has 2 Ge at 1.75 to 1.89 Å, and lies 0.50 Å from a site of O, which in the perfect crystal has 2 neighbours at a mean 1.75 Å. The host's other largest moves are O by 0.51 Å.", "nearest_atoms_Å": ["Pd 0.81 0.26 0.85", "O -0.81 -0.26 -0.85", "Ge 0.07 -1.74 -1.14", "Ge -1.45 0.27 0.84", "O 2.75 -1.06 1.33", "O 2.75 1.58 0.37", "O -0.82 0.81 2.54"]}, "Bader_charges_and_volumes_in_r²SCAN": "Pd +0.13 e and 20.4 Å³; O -1.19 e and 13.7 Å³", "elastic_dipole_eV": {"r²SCAN": [7.9, 2.7, 5.9, 3.5, 0.0, 0.0], "HSE06": [6.6, 2.6, 5.3, 3.3, 0.0, 0.0], "PBEsol": [6.4, 2.0, 4.9, 2.8, 0.0, 0.0]}, "relaxation_volume_Å3": {"r²SCAN": 21.7, "HSE06": 20.3, "PBEsol": 19.1}}, "hop": {"largest_moves_between_its_ends": "Pd by (0.0, -0.8, 2.2) Å", "barrier_eV": {"r²SCAN": 0.44, "HSE06": 0.35, "PBEsol": 0.55}, "migration_dipole_eV": {"r²SCAN": [3.2, -2.1, -0.7, 3.5, 0.0, 0.0], "HSE06": [2.5, -1.5, -0.7, 3.3, 0.0, 0.0], "PBEsol": [2.7, -1.7, -0.7, 2.8, 0.0, 0.0]}, "migration_volume_Å3": {"r²SCAN": 1.3, "HSE06": 1.1, "PBEsol": 1.3}, "slopes_of_the_barrier": {"meV_per_%_of_biaxial_strain": {"(0 0 1)": {"r²SCAN": -14, "HSE06": -13, "PBEsol": -13}}, "meV_per_%_of_strain_under_uniaxial_stress": {"[1 0 0]": {"r²SCAN": -40, "HSE06": -33, "PBEsol": -33}, "[1 1 0], [0 1 0]": {"r²SCAN": 13, "HSE06": 9, "PBEsol": 10}}}, "classical_rates_with_an_assumed_prefactor_of_1e13_per_s": {"at_400_°C": {"log10_of_hops_per_s": {"r²SCAN": 9.7, "HSE06": 10.4, "PBEsol": 8.9}, "factor_at_1_GPa_of_pressure": {"r²SCAN": 0.87, "HSE06": 0.89, "PBEsol": 0.87}, "range_of_the_methods_in_decades": 1.5}}}, "agreement_of_the_methods": "Each of the defect's volumes and slopes has 3 methods. Of the 6 that aren't close to zero, they agree on every sign, and their range is a median 14% of the largest size.", "series_in_r²SCAN": {"hydrostatic_pressure": {"volume_change_%": [-1.5, 0.0, 1.5], "pressure_GPa": [0.62, 0.0, -0.58], "lowest_form": {"change_in_formation_energy_meV": [79, 0, -74], "mean_distance_from_Pd_to_its_2_nearest_O_Å": [2.1, 2.101, 2.102]}, "saddle": {"change_in_formation_energy_meV": [84, 0, -78], "mean_distance_from_Pd_to_its_1_nearest_Ge_Å": [2.259, 2.259, 2.259]}, "barrier_eV": [0.443, 0.437, 0.433]}, "biaxial_strain_on_(0 0 1)": {"strain_%": [-2.0, -1.0, 0.0, 1.0, 2.0], "stress_GPa": [-1.6, -0.77, 0.0, 0.72, 1.4], "volume_change_per_unit_strain": 1.54, "lowest_form": {"change_in_formation_energy_meV": [144, 68, 0, -62, -118], "mean_distance_from_Pd_to_its_2_nearest_O_Å": [2.092, 2.097, 2.101, 2.104, 2.107]}, "saddle": {"change_in_formation_energy_meV": [174, 83, 0, -76, -145], "mean_distance_from_Pd_to_its_1_nearest_Ge_Å": [2.248, 2.254, 2.259, 2.263, 2.267]}, "barrier_eV": [0.467, 0.452, 0.437, 0.424, 0.411]}, "uniaxial_stress_along_[1 0 0]_unless_another_is_named": {"strain_%": [-1.0, 0.0, 1.0], "stress_GPa": [-0.51, 0.0, 0.51], "volume_change_per_unit_strain": 0.52, "lowest_form": {"direction": ["[0 1 0]", null, "[1 1 0]"], "change_in_formation_energy_meV": [13, 0, -26], "mean_distance_from_Pd_to_its_2_nearest_O_Å": [2.107, 2.101, 2.108]}, "saddle": {"direction": ["[1 1 0]", null, "[1 0 0]"], "change_in_formation_energy_meV": [7, 0, -59], "mean_distance_from_Pd_to_its_1_nearest_Ge_Å": [2.26, 2.259, 2.265]}, "barrier_eV": [0.431, 0.437, 0.405]}}, "run_times": ["r²SCAN relaxation and search for lower states of the perfect supercell, in the DFT code (126 atoms): 163 s on 8 vCPUs (AMD EPYC).", "r²SCAN relaxation and search for lower states, in the DFT code (127 atoms): 406 s on 8 vCPUs (AMD EPYC 9755).", "r²SCAN relaxations and searches for lower states under strain of the perfect supercell, in the DFT code, 5 runs (126 atoms): 282 to 510 s each on 8 vCPUs (AMD EPYC).", "r²SCAN relaxations and searches for lower states under strain, in the DFT code (127 atoms): 3,327 s on 8 vCPUs (AMD EPYC 9755).", "r²SCAN saddle search and search for lower states, in the DFT code (127 atoms): 1,222 s on 8 vCPUs (AMD EPYC 9755).", "r²SCAN saddle searches and searches for lower states under strain, in the DFT code (127 atoms): 2,245 s on 8 vCPUs (AMD EPYC 9755).", "HSE06 relaxation and search for lower states of the perfect supercell, in the DFT code (126 atoms): 28 s on one H200.", "HSE06 relaxation and search for lower states, in the DFT code (127 atoms): 31 s on one H100.", "HSE06 saddle search and search for lower states, in the DFT code (127 atoms): 40 s on one H100.", "PBEsol relaxation and search for lower states of the perfect supercell, in the DFT code (126 atoms): 83 s on 8 vCPUs (AMD EPYC).", "PBEsol relaxation and search for lower states, in the DFT code (127 atoms): 165 s on 8 vCPUs (AMD EPYC 9755).", "PBEsol saddle search and search for lower states, in the DFT code (127 atoms): 598 s on 8 vCPUs (AMD EPYC 9755)."]}